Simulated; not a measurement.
{"formula": "BaSr4O5", "space_group": "C2/m", "property": "dielectric response", "method": {"name": "r²SCAN perturbation theory, at 0 K", "program": "dft", "known_error": "In our tests against measurements, in r²SCAN, electronic permittivities of main-group and closed-shell compounds were typically 4% too high (65 crystals), and static ones from 20 to 40 were 16% off (20, mostly measured at room temperature)."}, "notes": ["The indices and the reflectance, at normal incidence, hold well below the gap and above the vibrations, and the polarisability is by Clausius and Mossotti's relation. A single permittivity is a mean over directions, and the single index and the reflectance follow from the mean electronic permittivity. The principal indices are listed lowest first, and the birefringence is their spread.", "Tensors have x along a and y in the plane of a and b, and a Born tensor is that of the atom at its site's listed position, with a row for each direction of the field. An element's sites are numbered in the structure's order.", "The listed frequencies are harmonic, at Γ and transverse, with each degenerate set given once. Stability away from Γ wasn't calculated.", "The remaining notes are on the crystal's structure and ground state.", "The gap in r²SCAN is typically 20 to 30% too narrow, by our tests."], "values": {"static_permittivity": 21.4, "electronic_permittivity": 3.61, "ionic_permittivity": 17.8, "refractive_index": 1.9, "principal_refractive_indices": [1.899, 1.9, 1.901], "birefringence": 0.002, "reflectance_below_the_gap": 0.096, "electronic_polarisability_Å3_per_formula_unit": 20.0, "static_permittivity_tensor": [[20.9, 0, 0.6], [0, 21.5, 0], [0.6, 0, 21.9]], "electronic_permittivity_tensor": [[3.61, 0, 0], [0, 3.61, 0], [0, 0, 3.61]], "born_charges_e": [{"site": "Ba", "mean": 2.7, "tensor": [[2.73, 0, 0], [0, 2.65, 0], [-0.04, 0, 2.73]]}, {"site": "Sr1", "mean": 2.42, "tensor": [[2.43, 0, -0.02], [0, 2.45, 0], [-0.02, 0, 2.38]]}, {"site": "Sr2", "mean": 2.42, "tensor": [[2.4, 0, 0.01], [0, 2.4, 0], [0.03, 0, 2.45]]}, {"site": "O1", "mean": -2.41, "tensor": [[-2.4, 0, 0.03], [0, -2.4, 0], [-0.03, 0, -2.43]]}, {"site": "O2", "mean": -2.47, "tensor": [[-2.42, 0, -0.13], [0, -2.36, 0], [-0.12, 0, -2.64]]}, {"site": "O3", "mean": -2.51, "tensor": [[-2.58, 0, 0.12], [0, -2.61, 0], [0.14, 0, -2.35]]}], "infrared_active_frequencies_cm-1": [78, 97, 106, 117, 167, 168, 182, 183, 197, 247, 250, 252, 270, 379, 390], "permittivity_that_each_adds": [0.47, 0.11, 0.05, 0.08, 3.63, 1.82, 2.04, 4.83, 3.35, 0.5, 0.13, 0.54, 0.24, 0.04, 0.02], "other_optical_frequencies_cm-1": [105, 108, 116, 132, 176, 201, 215, 246, 268, 279, 382, 411], "highest_polar_longitudinal_frequency_cm-1": 465}, "structure": {"cell": {"a": 12.295, "b": 3.698, "c": 9.095, "beta": 119.55}, "sites": [["Ba", "2a", 0, 0, 0], ["Sr", "4i", 0.1982, 0, 0.7963], ["Sr", "4i", 0.399, 0, 0.5952], ["O", "2c", 0, 0, 0.5], ["O", "4i", 0.2038, 0, 0.309], ["O", "4i", 0.3943, 0, 0.108]], "relaxed_in": "r²SCAN", "starting_structure": "a calculated one from the Alexandria database"}, "ground_state": {"method": "r²SCAN", "program": "dft", "energy_above_hull_meV_per_atom": 17, "magnetic_order": "none"}, "notes_on_the_results": {"notes": ["Of the 17.8 that the ions add to the mean permittivity, 4.83 comes from the vibration at 183 cm⁻¹ (kinetic energy 84% O and 16% Sr), 3.63 from that at 167 cm⁻¹ (57% O, 30% Sr and 12% Ba) and 3.35 from that at 197 cm⁻¹ (56% O and 39% Sr). The lowest vibration that adds 0.1 or more is at 78 cm⁻¹ (73% Ba and 23% Sr), and adds 0.47. The polar vibrations' mean frequency, weighted by what each adds and taken over inverse squares, is 171 cm⁻¹.", "The lowest optical vibration's kinetic energy is 73% Ba and 23% Sr, and the highest one's 97% O.", "The structure's symmetry forbids piezoelectricity."]}, "run_times": {"this_property": ["r²SCAN DFPT Γ-point phonons, permittivity and Born charges with their ground state (10 atoms, 54 k-points, further k-points of its own for the field's response): 22 s on 16 vCPUs (AMD EPYC)."]}}